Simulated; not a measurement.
{"formula": "Nd3TaO7", "space_group": "C222_1", "property": "phonon spectrum", "method": {"name": "harmonic phonons by finite displacements in r²SCAN", "program": "Our DFT code for the forces and phonopy 4.13 for the interpolation, with our own scripts for the force constants and sums", "known_error": "In our tests of r²SCAN on insulators without moments, the highest optical frequency at Γ, without any longitudinal shift, was typically 1.3% from the measured one (91 crystals) and the entropy at 298 K 1.2% (62), with nine in ten within about 6 and 4%, but one soft polar mode was 30% too low."}, "notes": ["The force constants are from frozen waves at 6 distinct wavevectors, on a superlattice that is at least 13 Å across.", "The LO–TO splitting is from Born charges and ε∞ found by perturbation theory in our DFT code with r²SCAN.", "The optical frequencies at Γ are without the shift of the longitudinal modes.", "The sums over the modes are given whether or not the crystal survives to each temperature, and leave out anharmonicity and thermal expansion.", "The sums also lack the part of the 4f electrons that are held in the core.", "An instability between the calculated wavevectors could be missed, as could a weak one to a uniform strain.", "The Debye temperature is that of a Debye spectrum with the same mean frequency, and can lie far from the usual one, which rests on the sound waves.", "The dispersion's lines are in the reciprocal axes of the conventional cell, and run from Γ up to the wave that doubles the primitive cell. A point with * is interpolated, which is least sure for the lowest branches, and can make a real mode imaginary. At ζ = 0 the longitudinal modes have their shift for that direction.", "Wavevectors q are in the reciprocal axes of the conventional cell. After ≡ comes the shortest equivalent one.", "Our tests of these vibrations against measurement had no crystal with a partly filled 4f shell in the core.", "The values leave out spin–orbit coupling.", "The remaining notes are on the crystal's structure and ground state.", "Nd is calculated as trivalent, with its 4f electrons held in the core, so their moment and levels are left out. Its PAW file is pslibrary's, regenerated with an added f projector that was set by agreement with VASP.", "The gap in r²SCAN is usually too narrow, but the 4f levels that are left out, above all Pr's and Tb's, can really lie inside a wide gap, and make the real one narrower still.", "With spin–orbit coupling a gap in r²SCAN is usually too narrow, so it needn't be nearer the real one than the gap without.", "The ground state's values with spin–orbit coupling are our DFT code's without it, plus the changes that VASP finds in r²SCAN, since our DFT code can't add it with our PAW files that hold 4f electrons in the core."], "caution": "The crystal's structure or ground state is in some doubt; see the notes after the results.", "values": {"has_imaginary_modes": false, "highest_frequency_cm-1": 843, "optical_frequencies_at_gamma_cm-1": [75, 78, 78, 83, 85, 93, 95, 122, 124, 126, 130, 134, 143, 147, 153, 161, 171, 184, 184, 185, 191, 202, 233, 235, 245, 256, 266, 273, 281, 287, 287, 287, 305, 313, 319, 329, 336, 337, 345, 368, 373, 382, 388, 394, 406, 409, 428, 435, 452, 461, 477, 488, 490, 516, 529, 540, 569, 607, 611, 628, 671, 757, 841], "highest_longitudinal_frequency_at_gamma_cm-1": 843, "frequencies_at_zone_boundary_cm-1": {"q = (1/2, 1/2, 0)": [42, 50, 61, 71, 74, 82, 83, 98, 108, 109, 115, 118, 118, 123, 128, 143, 157, 157, 161, 162, 176, 182, 191, 201, 208, 223, 246, 254, 261, 269, 271, 277, 279, 300, 301, 311, 320, 329, 338, 344, 346, 349, 370, 372, 381, 401, 402, 406, 417, 429, 431, 467, 477, 482, 506, 526, 530, 553, 554, 576, 607, 621, 661, 694, 758, 840], "q = (1, 0, 0) ≡ (0, 1, 0)": [44, 72, 82, 88, 90, 91, 92, 96, 98, 98, 108, 109, 119, 119, 129, 136, 136, 145, 154, 174, 175, 177, 195, 206, 214, 227, 238, 247, 260, 267, 276, 279, 288, 300, 305, 309, 320, 331, 333, 346, 347, 353, 365, 376, 378, 383, 398, 414, 416, 427, 455, 467, 473, 496, 513, 531, 532, 538, 554, 595, 601, 622, 668, 686, 760, 839], "q = (1/2, 1/2, 1/2)": [47, 47, 76, 76, 86, 86, 101, 101, 109, 109, 118, 118, 134, 134, 141, 141, 164, 164, 170, 170, 176, 176, 184, 184, 198, 198, 250, 250, 261, 261, 275, 275, 298, 298, 305, 305, 326, 326, 346, 346, 351, 351, 368, 368, 388, 388, 405, 405, 425, 425, 444, 444, 478, 478, 513, 513, 545, 545, 580, 580, 632, 632, 652, 652, 807, 807], "q = (0, 0, 1/2)": [61, 61, 74, 74, 84, 84, 94, 94, 119, 119, 122, 122, 124, 124, 141, 141, 156, 156, 160, 160, 165, 165, 183, 183, 215, 215, 243, 243, 260, 260, 289, 289, 302, 302, 311, 311, 325, 325, 332, 332, 353, 353, 371, 371, 392, 392, 413, 413, 424, 424, 442, 442, 476, 476, 508, 508, 538, 538, 551, 551, 645, 645, 650, 650, 809, 809], "q = (1, 0, 1/2) ≡ (0, 1, 1/2)": [73, 73, 87, 87, 91, 91, 95, 95, 104, 104, 108, 108, 127, 127, 141, 141, 145, 145, 172, 172, 181, 181, 190, 190, 208, 208, 240, 240, 251, 251, 292, 292, 298, 298, 305, 305, 317, 317, 327, 327, 353, 353, 377, 377, 393, 393, 411, 411, 419, 419, 447, 447, 484, 484, 517, 517, 545, 545, 595, 595, 625, 625, 646, 646, 807, 807]}, "dispersion_cm-1": {"(ζ, 0, 0)": {"ζ = 0": [0, 0, 0, 75, 78, 78, 83, 85, 93, 95, 122, 124, 130, 131, 134, 143, 147, 161, 171, 182, 184, 184, 187, 191, 202, 233, 235, 245, 260, 266, 273, 281, 287, 287, 287, 305, 314, 329, 331, 337, 345, 367, 373, 382, 388, 394, 400, 406, 428, 435, 452, 461, 466, 486, 490, 516, 529, 537, 540, 607, 608, 611, 671, 683, 757, 843], "ζ = 1/2*": [43, 46, 58, 59, 76, 82, 92, 97, 109, 111, 116, 120, 123, 127, 137, 139, 145, 150, 160, 171, 172, 188, 196, 202, 208, 219, 242, 256, 264, 265, 273, 277, 281, 294, 296, 312, 323, 328, 341, 346, 351, 359, 368, 368, 376, 400, 402, 408, 415, 427, 437, 469, 471, 489, 499, 521, 534, 549, 555, 598, 598, 617, 671, 679, 758, 840], "ζ = 1": [44, 72, 82, 88, 90, 91, 92, 96, 98, 98, 108, 109, 119, 119, 129, 136, 136, 145, 154, 174, 175, 177, 195, 206, 214, 227, 238, 247, 260, 267, 276, 279, 288, 300, 305, 309, 320, 331, 333, 346, 347, 353, 365, 376, 378, 383, 398, 414, 416, 427, 455, 467, 473, 496, 513, 531, 532, 538, 554, 595, 601, 622, 668, 686, 760, 839]}, "(0, ζ, 0)": {"ζ = 0": [0, 0, 0, 75, 78, 78, 83, 85, 93, 95, 124, 126, 130, 131, 134, 143, 147, 153, 161, 177, 184, 185, 187, 195, 208, 233, 235, 245, 256, 266, 275, 281, 287, 287, 305, 313, 319, 327, 329, 336, 337, 368, 372, 382, 387, 388, 406, 409, 428, 435, 447, 461, 477, 488, 490, 507, 516, 529, 566, 569, 607, 628, 671, 696, 757, 841], "ζ = 1/2*": [40, 51, 64, 79, 84, 87, 89, 95, 101, 103, 111, 114, 120, 129, 129, 134, 137, 146, 152, 159, 175, 193, 198, 210, 213, 224, 235, 251, 256, 260, 282, 284, 289, 299, 302, 315, 316, 321, 330, 345, 346, 358, 364, 367, 383, 393, 407, 411, 418, 436, 450, 461, 471, 501, 501, 513, 525, 533, 561, 582, 606, 625, 670, 690, 760, 840], "ζ = 1": [44, 72, 82, 88, 90, 91, 92, 96, 98, 98, 108, 109, 119, 119, 129, 136, 136, 145, 154, 174, 175, 177, 195, 206, 214, 227, 238, 247, 260, 267, 276, 279, 288, 300, 305, 309, 320, 331, 333, 346, 347, 353, 365, 376, 378, 383, 398, 414, 416, 427, 455, 467, 473, 496, 513, 531, 532, 538, 554, 595, 601, 622, 668, 686, 760, 839]}, "(0, 0, ζ)": {"ζ = 0": [0, 0, 0, 75, 78, 78, 83, 90, 93, 97, 122, 124, 126, 130, 134, 143, 147, 153, 164, 171, 184, 184, 185, 191, 202, 235, 236, 256, 266, 270, 273, 286, 287, 287, 305, 313, 319, 329, 334, 336, 345, 368, 373, 382, 388, 394, 406, 409, 418, 428, 452, 453, 477, 481, 488, 516, 529, 540, 546, 569, 611, 628, 667, 684, 757, 841], "ζ = 1/4*": [34, 39, 67, 77, 80, 81, 87, 96, 98, 107, 116, 122, 125, 125, 140, 145, 150, 154, 161, 170, 171, 182, 186, 193, 196, 230, 236, 252, 261, 269, 278, 285, 295, 302, 308, 312, 320, 323, 335, 341, 343, 359, 368, 382, 384, 404, 407, 411, 415, 428, 446, 449, 477, 479, 495, 518, 529, 541, 547, 561, 623, 634, 660, 672, 775, 833], "ζ = 1/2": [61, 61, 74, 74, 84, 84, 94, 94, 119, 119, 122, 122, 124, 124, 141, 141, 156, 156, 160, 160, 165, 165, 183, 183, 215, 215, 243, 243, 260, 260, 289, 289, 302, 302, 311, 311, 325, 325, 332, 332, 353, 353, 371, 371, 392, 392, 413, 413, 424, 424, 442, 442, 476, 476, 508, 508, 538, 538, 551, 551, 645, 645, 650, 650, 809, 809]}}, "density_of_states": {"bin_width_cm-1": 50, "percent_of_modes": [2, 10, 13, 11, 5, 10, 10, 8, 8, 4, 6, 3, 3, 3, 0, 1, 2]}, "mean_frequency_cm-1": 313, "mean_frequency_by_element_cm-1": {"Nd": 140, "Ta": 174, "O": 407}, "debye_temperature_of_the_mean_frequency_K": 600, "widest_gap_cm-1": 61, "branch_groups": [{"branches": 64, "range_cm-1": [0, 696], "kinetic_energy_percent": {"O": 63, "Nd": 28}}, {"branches": 2, "range_cm-1": [757, 843], "kinetic_energy_percent": {"O": 99}}], "zero_point_energy_meV_per_atom": 58.2, "vibrational_free_energy_meV_per_atom": {"50 K": 58, "100 K": 56, "200 K": 44, "298 K": 25, "600 K": -73, "1000 K": -259}, "vibrational_entropy_J_per_K_mol_atoms": {"50 K": 1.9, "100 K": 6.4, "200 K": 15.4, "298 K": 22.8, "600 K": 38.2, "1000 K": 50.5}, "isochoric_heat_capacity_J_per_K_mol_atoms": {"50 K": 4.0, "100 K": 9.4, "200 K": 16.6, "298 K": 20.1, "600 K": 23.5, "1000 K": 24.4}, "isochoric_specific_heat_at_298_K_J_per_g_K": 0.305, "mean_on_site_force_constant_N_per_m": {"Nd": 211, "Ta": 462, "O": 182}, "rms_displacement_along_one_axis_at_298_K_Å": {"Nd": 0.071, "Ta": 0.061, "O": 0.089}, "rms_displacement_along_one_axis_at_0_K_Å": {"Nd": 0.032, "Ta": 0.027, "O": 0.058}, "rms_displacement_by_axis_at_298_K_Å": {"Nd": {"a": 0.078, "b": 0.069, "c": 0.065}, "Ta": {"a": 0.067, "b": 0.056, "c": 0.058}, "O": {"a": 0.101, "b": 0.086, "c": 0.079}}}, "structure": {"cell": {"a": 7.766, "b": 10.863, "c": 7.665}, "sites": [["Nd", "4a", -0.0335, 0, 0], ["Nd", "8c", 0.2326, 0.2689, 0.2588], ["Ta", "4a", 0.4985, 0, 0], ["O", "4b", 0, 0.1368, 0.25], ["O", "4b", 0, 0.442, 0.25], ["O", "4b", 0, 0.8704, 0.25], ["O", "8c", 0.1735, 0.3744, 0.5396], ["O", "8c", 0.1988, 0.3796, 0.9778]], "relaxed_in": "r²SCAN", "starting_structure": "a measured one from the Crystallography Open Database"}, "ground_state": {"method": "r²SCAN", "program": "our DFT code", "energy_above_hull_meV_per_atom": 0, "magnetic_order_without_4f_moments": "none"}, "notes_on_the_results": {"notes": ["The zone's boundary is listed only where a wave doubles the cell. The softest mode there has 69% of its kinetic energy on Nd, 17% on Ta and 14% on O.", "The remaining notes are on the crystal's structure and ground state.", "The ground state's band edges weren't searched for again with spin–orbit coupling, so its gap with that may be too wide."]}, "run_times": {"this_property": ["Our DFT code, r²SCAN single point (22 atoms, 4×4×4 k-mesh): 37 s on 4 vCPUs (AMD EPYC).", "Our DFT code, r²SCAN single point, 157 runs: from 9 s (22 atoms, 4×4×4 k-mesh) to 1.7 min (44 atoms, 32 k-points) on 16 vCPUs, summing to 85 min.", "Our DFT code, r²SCAN DFPT permittivity and Born charges with their ground state (22 atoms, 36 k-points, 144-point k-mesh for the field's response in a reduced basis): 2.8 min on 16 vCPUs (AMD EPYC).", "phonopy, phonon spectrum and thermal properties from given force constants (22 atoms): 4 s on 4 vCPUs (AMD EPYC).", "phonopy, phonon density of states from given force constants (22 atoms): 2 s on 4 vCPUs (AMD EPYC).", "phonopy, phonon dispersion from given force constants (22 atoms): 2 s on 4 vCPUs (AMD EPYC).", "Together these used 23 vCPU-hours."]}}